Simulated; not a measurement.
{"formula": "KYVCl6", "space_group": "P-31c", "property": "relaxed structure and formation energy", "method": {"name": "r²SCAN+U+rVV10 (U = 1 eV on V)", "program": "dft", "known_error": "On oxides and halides with a U in our tests, it missed measured formation enthalpies by 0.03 eV per atom and volumes by 2% on average. Its competing phases and elements may have used any of our builds. Put on one zero, their energies agreed within 0.13 meV per atom in nine of ten, but about one magnetic run in fifty ended in another state."}, "notes": ["A learned potential took the relaxation's first steps, and DFT finished it. No distortion of lower symmetry was looked for, except any that an order of spins or orbitals brings, so the crystal may be unstable against one.", "The hull is built from a list of measured and predicted phases of these elements, in the same method. Most of those were relaxed by a learned potential and then loosely by DFT, which in a few left the potential's cell as it was.", "The energies of the metals with a U, and of O₂, F₂ and Cl₂, each have a shift that is fitted to measured formation enthalpies.", "The formation energy is relative to bcc K, hcp Y (ferromagnetic in r²SCAN+rVV10, unlike the real metal; the moments lower that metal by about 40 meV per Y atom), V's fitted energy and Cl₂'s fitted energy.", "Our list of phases has no other structure of this formula, so none was compared.", "In our tests on five chlorides and bromides, the gap in r²SCAN with a U was up to 1.5 eV too narrow.", "r²SCAN+U+rVV10 can choose the wrong magnetic order, or give one to a crystal that really has none."], "caution": "Some of these results are doubtful; see the notes after them.", "structure": {"cell": {"a": 6.637, "c": 13.403}, "sites": [["K", "2b", 0, 0, 0], ["Y", "2c", "1/3", "2/3", 0.25], ["V", "2d", "2/3", "1/3", 0.25], ["Cl", "12i", 0.0155, 0.3733, 0.6407]], "relaxed_in": "r²SCAN+U+rVV10 (U = 1 eV on V)", "before_relaxation": {"source": "a calculated one from the Alexandria database", "space_group": "P-31c", "cell": {"a": 6.651, "c": 14.177}, "sites": [["K", "2b", 0, 0, 0], ["Y", "2c", "1/3", "2/3", 0.25], ["V", "2d", "2/3", "1/3", 0.25], ["Cl", "12i", 0.0184, 0.3739, 0.6464]]}}, "values": {"formation_energy_eV_per_atom": -2.209, "energy_above_hull_meV_per_atom": 27, "band_gap_eV": 3.29, "gap_is_direct": false, "least_direct_gap_eV": 3.31, "density_g_per_cm3": 2.54, "volume_Å3_per_atom": 28.41, "magnetic_order": "ferromagnetic", "kind_of_order_is_decided_in_this_method": false, "net_moment_μB_per_formula_unit": 3.0, "dimensions_of_bonding": 3, "is_polar": false, "nearest_neighbours_Å": {"V–Cl": 2.51, "Y–Cl": 2.64, "K–Cl": 3.07}, "neighbours": {"K": "6 Cl at 3.07 Å [KCl₆ octahedron, angles 86 to 94°]", "Y": "6 Cl at 2.64 Å [YCl₆ octahedron, angles 81 to 95°]", "V": "6 Cl at 2.51 Å [VCl₆ octahedron, angles 86 to 95°]", "Cl": "1 V at 2.51 Å, 1 Y at 2.64 Å and 1 K at 3.07 Å"}, "shortest_distances_of_other_pairs_Å": {"Y–V": 3.83}, "lowest_mixture_of_other_formulas": [{"formula": "KY2Cl7", "space_group": "P2_1/c", "share_of_atoms": 0.37, "formation_energy_eV_per_atom": -2.575, "structure_is_from": "the Materials Project"}, {"formula": "VCl2", "space_group": "P-3m1", "share_of_atoms": 0.333, "formation_energy_eV_per_atom": -1.623, "structure_is_from": "the Materials Project"}, {"formula": "K2YCl5", "space_group": "Pnma", "share_of_atoms": 0.296, "formation_energy_eV_per_atom": -2.502, "structure_is_from": "the Materials Project"}], "energy_above_that_mixture_meV_per_atom": 27}, "notes_on_the_results": {"notes": ["The lowest orders that were compared lie within 1 meV per magnetic atom of each other, so in this method the crystal would order only below about 10 K, if at all, unless other pairs of spins couple more strongly.", "Through its 6 Cl, Y shares edges with 3 V. Through its 6 Cl, V shares edges with 3 Y. That count leaves out K.", "The magnetic order is undecided, since the lowest states are too close to rank with confidence.", "Occupations of the d shells' natural orbitals, out of 1 for each spin, with U = 1 eV on V: V, majority 0.99 × 3, 0.15 × 2 and minority 0.12 × 2, 0.03 × 3.", "The band gap runs from the top of the valence bands at a point near k = (0.5, 0, 0.33) in the majority spin to the bottom of the conduction bands at M in the other. At their nearest, the two edges' k-points lie 0.16 Å⁻¹ apart. The least direct gap within one spin lies at M. Here k is in the reciprocal axes of the conventional cell."]}, "run_times": {"relaxation_and_ground_state": ["The learned potential PET-OMat, first guess at the structure, which DFT may not use (18 atoms): 10 s on 4 vCPUs (AMD EPYC).", "r²SCAN+U+rVV10 single point, 3 runs (18 atoms, 32 k-points, spin-polarised): from 30 s (light settings) to 35 s on 4 vCPUs (Intel Xeon), summing to 97 s.", "r²SCAN+U+rVV10 single point, 6 runs (spin-polarised): from 7 s to 38 s (both of those: 36 atoms, 16 k-points, light settings) on 16 vCPUs, summing to 2.1 min.", "r²SCAN+U+rVV10 relaxation (18 atoms, 32 k-points, spin-polarised, 6 steps): 22 s on 16 vCPUs (Intel Xeon).", "r²SCAN+U+rVV10 single point (18 atoms, 32 k-points, light settings): 49 s on 4 vCPUs (Intel Xeon).", "r²SCAN+U+rVV10 single point with band energies, 3 runs (18 atoms, 108 k-points, spin-polarised): from 31 s (bands at 39 k-points) to 42 s (bands at 51 k-points) on 16 vCPUs (Intel Xeon), summing to 1.8 min.", "Together these used 78 vCPU-minutes."]}}